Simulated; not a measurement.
{"formula": "Ga2Te3", "space_group": "C2/m", "property": "band gap", "method": {"name": "HSE06, without phonons or spin–orbit coupling, but for the values that name the coupling", "program": "dft", "known_error": "In our tests on 27 semiconductors to which it gave under 1 eV, HSE06 missed the measured gap by 0.2 eV on average."}, "notes": ["HSE06's band edges were sought on its k-mesh, at points where the ground state's bands lie at or near their edges, and where its own levels pointed to a narrower gap. So a place that symmetry doesn't fix is usually taken from those bands, and is only rough.", "The change that spin–orbit coupling makes to the gap is from HSE06 made self-consistent with it.", "Coordinates of k are in the reciprocal axes of the conventional cell."], "values": {"band_gap_eV": 0.69, "gap_type": "indirect", "valence_top_at": "near k = (0.79, 0, −0.32)", "conduction_bottom_at": "zone-boundary point k = (1, 0, 0)", "least_direct_gap_eV": 0.75, "least_direct_gap_at": "near k = (0.87, 0, −0.03)", "band_gap_with_spin_orbit_eV": 0.7, "least_direct_gap_with_spin_orbit_eV": 0.8}, "measured": ["Measured on Ga2Te3 (defect zincblende, F-43m): band gap 1.35 eV.", "Measured on Ga2Te3 (sphalerite type, F-43m): band gap 1.1 eV."], "structure": {"cell": {"a": 14.501, "b": 4.009, "c": 10.93, "beta": 97.63}, "sites": [["Ga", "4i", 0.1674, 0, 0.4153], ["Ga", "4i", 0.3245, 0, 0.9351], ["Te", "4i", 0.1373, 0, 0.9073], ["Te", "4i", 0.349, 0, 0.407], ["Te", "4i", 0.4095, 0, 0.7434]], "relaxed_in": "r²SCAN+rVV10", "starting_structure": "a calculated one from the Open Quantum Materials Database"}, "ground_state": {"method": "r²SCAN+rVV10", "program": "dft", "energy_above_hull_meV_per_atom": 101, "band_gap_eV": 0.38, "band_gap_with_spin_orbit_eV": 0.4, "magnetic_order": "none"}, "notes_on_the_results": {"notes": ["At their nearest, the two edges' k-points lie 0.22 Å⁻¹ apart.", "The remaining notes are on the crystal's structure and ground state.", "The crystal lies 101 meV per atom above another structure of this formula, one from the Materials Project in space group Cc."]}, "run_times": {"this_property": ["HSE06 single point with band energies, 2 runs (10 atoms): 11 s (15 k-points, bands at 4 k-points) and 31 s (60 k-points, bands at 6 k-points) on 16 vCPUs (AMD EPYC).", "HSE06+SOC single point with band energies (10 atoms, 15 k-points, bands at 4 k-points): 53 s on 32 vCPUs (AMD EPYC).", "Together these used 39 vCPU-minutes."]}}